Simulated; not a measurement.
{"material": "monolayer HfS₂ on Zn(0001)", "family": "contacts to monolayer semiconductors", "design": {"channel": "HfS2", "contact": "Zn", "face": null}, "system": "monolayer HfS₂ on Zn(0001)", "channel": "HfS₂", "contact": "Zn", "contact_structure": "hcp", "contact_face": "(0001)", "method": "One unstrained sheet on a slab of the contact, relaxed in r²SCAN+rVV10 by our DFT code, with 0.1 eV of Gaussian smearing, from a structure that the learned potential PET-MAD had chosen and relaxed. The free sheet's HSE06 band edges, with spin–orbit shifts from r²SCAN in VASP, are placed by the electrostatic potential at the sheet's innermost atoms. The values are the cells' weighted mean.", "check_against_measurements": {"summary": "Against published spectra of 18 monolayers on clean conductors (such as those of Bruix et al.), hole barriers were 0.20 eV off (root mean square, and 0.64 at worst), and the change from one channel to another 0.13 eV off, while three monolayer transistors' electron barriers (Xing et al. and Liu et al.) were 0.16 to 0.63 eV under the calculated ones. The change from one contact to another is much less sure: in those spectra it was 0.23 eV off, no better than predicting no change (0.20), and in devices, mostly of thicker flakes that were calculated as one sheet, it was 0.34 eV off against 0.42, a gain that rests on one laboratory's series, with only 5 of 14 large calculated changes measured at half their size or more. One more measured contact gave no result, as its relaxation didn't settle. A later comparison, with one spectrum each of MoSSe, WSSe, PtTe₂, phosphorene, arsenene and PbI₂ (such as that of Sakano et al.), was worse: their hole barriers were 0.38 eV off (0.73 for phosphorene), and a change of channel 0.41 eV, against 0.73 for predicting none. Beyond those, only the dichalcogenides of Mo and W, PtSe₂, InSe and GaSe were compared. The other properties, the metallic compounds and most of the other contacts weren't.", "properties": {"electron barrier": {"bar": "missed, with an error of 0.23 eV in a change of contact in spectra, against 0.20 for predicting no change, though it met the bar in devices and, over all the spectra, for a change of channel", "least_change_taken_as_resolved": "0.45 eV"}, "hole barrier": {"bar": "missed, with an error of 0.23 eV in a change of contact in spectra, against 0.20 for predicting no change, though it met the bar in devices and, over all the spectra, for a change of channel", "least_change_taken_as_resolved": "0.45 eV"}}, "failed": {"a barrier's change between two contacts, against spectra": "an error in a change of 0.23 eV, against a bar of 0.40 and 0.20 for predicting no change, though it beat that against devices"}}, "limits": "This is an ideal, clean and static contact to an undoped sheet, unlike a metal that is evaporated straight onto one. The free sheet's edges are moved rigidly, which leaves out the contact's screening of the gap and the mixing of their states. Barriers read from transistors can be far lower. Only pure Fe, Co and Ni have spin, and no charge density wave is looked for, though a contact's free top layer can relax into one. The sheet can shift one thin slab's work function by up to about 0.3 eV.", "definitions": "The electron barrier is the sheet's conduction edge less the Fermi level, and the hole barrier the Fermi level less its valence edge. The spacing is between the two facing planes of atoms. The work of separation parts the two without letting either relax.", "free_sheet": {"structure": "1T", "lattice_A": [3.633, 3.633], "ionisation_energy_eV": 6.946, "electron_affinity_eV": 4.893}, "values": {"electron_barrier_eV": 0.279, "hole_barrier_eV": 1.774, "work_function_of_slab_underside_eV": 4.432, "vacuum_level_change_on_adding_sheet_eV": 0.675, "rigid_work_of_separation_J_per_m2": 0.438, "spacing_between_outer_planes_A": 3.019}, "cells": [{"contact_thickness": "4 planes", "contact_strains": [0.0209, 0.0209], "area_A2": 80.02, "weight": 0.5, "values": {"electron_barrier_eV": 0.284, "hole_barrier_eV": 1.769, "work_function_of_slab_underside_eV": 4.438, "vacuum_level_change_on_adding_sheet_eV": 0.671, "rigid_work_of_separation_J_per_m2": 0.447, "spacing_between_outer_planes_A": 3.01}, "largest_force_eV_per_A": 0.02, "structure_from_learned_potential": {"cell_A": [[-1.817, 9.439, 0.0], [-7.266, -6.293, 0.0], [0.0, 0.0, 27.054]], "symbols": ["Hf", "S", "S", "Hf", "S", "S", "Hf", "S", "S", "Hf", "S", "S", "Hf", "S", "S", "Hf", "S", "S", "Hf", "S", "S", "Zn", "Zn", "Zn", "Zn", "Zn", "Zn", "Zn", "Zn", "Zn", "Zn", "Zn", "Zn", "Zn", "Zn", "Zn", "Zn", "Zn", "Zn", "Zn", "Zn", "Zn", "Zn", "Zn", "Zn", "Zn", "Zn", "Zn", "Zn", "Zn", "Zn", "Zn", "Zn", "Zn", "Zn", "Zn", "Zn", "Zn", "Zn", "Zn", "Zn", "Zn", "Zn", "Zn", "Zn", "Zn", "Zn", "Zn", "Zn", "Zn", "Zn", "Zn", "Zn"], "positions_A": [[-9.339, 0.239, 18.654], [-9.339, 2.348, 20.045], [-7.536, 1.265, 17.156], [-11.158, 3.391, 18.608], [-11.157, 5.482, 20.04], [-9.344, 4.433, 17.147], [-7.526, 3.383, 18.595], [-7.524, 5.474, 20.035], [-5.7, 4.432, 17.15], [-9.336, 6.526, 18.613], [-9.333, 8.618, 20.052], [-7.527, 7.576, 17.152], [-3.904, 3.378, 18.624], [-3.9, 5.478, 20.054], [-2.083, 4.444, 17.162], [-5.71, 6.527, 18.611], [-5.703, 8.625, 20.037], [-3.874, 7.569, 17.157], [-7.521, 9.67, 18.613], [-7.536, 11.771, 20.039], [-5.71, 10.727, 17.155], [-0.009, -0.012, 14.074], [-1.12, 2.434, 14.058], [-2.656, 0.236, 14.048], [-4.193, -1.939, 14.048], [-5.731, -4.115, 14.03], [-2.233, 4.834, 14.474], [-3.765, 2.673, 14.069], [-5.32, 0.491, 14.051], [-6.865, -1.678, 14.107], [-3.367, 7.266, 14.399], [-4.873, 5.089, 14.138], [-6.434, 2.908, 14.037], [-7.972, 0.738, 14.33], [-1.397, -0.645, 11.698], [-2.515, 1.775, 11.698], [-4.052, -0.403, 11.698], [-5.59, -2.582, 11.698], [-7.127, -4.76, 11.698], [-3.633, 4.195, 11.698], [-5.17, 2.017, 11.698], [-6.708, -0.161, 11.698], [-0.978, 3.953, 11.698], [-4.751, 6.616, 11.698], [-6.288, 4.437, 11.698], [-7.825, 2.259, 11.698], [-2.096, 6.374, 11.698], [0.0, 0.0, 9.369], [-1.118, 2.42, 9.369], [-2.655, 0.242, 9.369], [-4.192, -1.936, 9.369], [-5.729, -4.115, 9.369], [-2.236, 4.841, 9.369], [-3.773, 2.662, 9.369], [-5.31, 0.484, 9.369], [-6.847, -1.694, 9.369], [-3.354, 7.261, 9.369], [-4.891, 5.083, 9.369], [-6.428, 2.904, 9.369], [-7.965, 0.726, 9.369], [-1.397, -0.645, 7.0], [-2.515, 1.775, 7.0], [-4.052, -0.403, 7.0], [-5.59, -2.582, 7.0], [-7.127, -4.76, 7.0], [-3.633, 4.195, 7.0], [-5.17, 2.017, 7.0], [-6.708, -0.161, 7.0], [-0.978, 3.953, 7.0], [-4.751, 6.616, 7.0], [-6.288, 4.437, 7.0], [-7.825, 2.259, 7.0], [-2.096, 6.374, 7.0]]}, "structure_after_dft": {"cell_A": [[-1.817, 9.439, 0.0], [-7.266, -6.293, 0.0], [0.0, 0.0, 27.054]], "symbols": ["Hf", "S", "S", "Hf", "S", "S", "Hf", "S", "S", "Hf", "S", "S", "Hf", "S", "S", "Hf", "S", "S", "Hf", "S", "S", "Zn", "Zn", "Zn", "Zn", "Zn", "Zn", "Zn", "Zn", "Zn", "Zn", "Zn", "Zn", "Zn", "Zn", "Zn", "Zn", "Zn", "Zn", "Zn", "Zn", "Zn", "Zn", "Zn", "Zn", "Zn", "Zn", "Zn", "Zn", "Zn", "Zn", "Zn", "Zn", "Zn", "Zn", "Zn", "Zn", "Zn", "Zn", "Zn", "Zn", "Zn", "Zn", "Zn", "Zn", "Zn", "Zn", "Zn", "Zn", "Zn", "Zn", "Zn", "Zn"], "positions_A": [[-9.339, 0.237, 18.637], [-9.338, 2.346, 20.02], [-7.54, 1.261, 17.128], [-11.157, 3.388, 18.58], [-11.156, 5.481, 20.009], [-9.345, 4.429, 17.115], [-7.526, 3.381, 18.57], [-7.524, 5.472, 20.008], [-5.7, 4.43, 17.119], [-9.333, 6.521, 18.583], [-9.332, 8.612, 20.024], [-7.526, 7.575, 17.12], [-3.903, 3.375, 18.593], [-3.902, 5.473, 20.026], [-2.083, 4.447, 17.131], [-5.71, 6.523, 18.582], [-5.702, 8.62, 20.006], [-3.87, 7.564, 17.127], [-7.52, 9.666, 18.583], [-7.535, 11.768, 20.009], [-5.71, 10.724, 17.124], [-0.005, -0.015, 14.039], [-1.119, 2.426, 14.029], [-2.654, 0.234, 14.01], [-4.192, -1.936, 14.022], [-5.728, -4.112, 13.994], [-2.226, 4.829, 14.473], [-3.761, 2.673, 14.036], [-5.318, 0.491, 14.01], [-6.864, -1.68, 14.063], [-3.366, 7.266, 14.386], [-4.867, 5.09, 14.089], [-6.425, 2.908, 14.009], [-7.964, 0.739, 14.319], [-1.397, -0.645, 11.689], [-2.515, 1.775, 11.689], [-4.052, -0.403, 11.689], [-5.59, -2.582, 11.689], [-7.127, -4.76, 11.689], [-3.633, 4.195, 11.689], [-5.17, 2.017, 11.689], [-6.708, -0.161, 11.689], [-0.978, 3.953, 11.689], [-4.751, 6.616, 11.689], [-6.288, 4.437, 11.689], [-7.825, 2.259, 11.689], [-2.096, 6.374, 11.689], [0.0, 0.0, 9.402], [-1.118, 2.42, 9.402], [-2.655, 0.242, 9.402], [-4.192, -1.936, 9.402], [-5.729, -4.115, 9.402], [-2.236, 4.841, 9.402], [-3.773, 2.662, 9.402], [-5.31, 0.484, 9.402], [-6.847, -1.694, 9.402], [-3.354, 7.261, 9.402], [-4.891, 5.083, 9.402], [-6.428, 2.904, 9.402], [-7.965, 0.726, 9.402], [-1.397, -0.645, 7.052], [-2.515, 1.775, 7.052], [-4.052, -0.403, 7.052], [-5.59, -2.582, 7.052], [-7.127, -4.76, 7.052], [-3.633, 4.195, 7.052], [-5.17, 2.017, 7.052], [-6.708, -0.161, 7.052], [-0.978, 3.953, 7.052], [-4.751, 6.616, 7.052], [-6.288, 4.437, 7.052], [-7.825, 2.259, 7.052], [-2.096, 6.374, 7.052]]}}, {"contact_thickness": "5 planes", "contact_strains": [0.0209, 0.0209], "area_A2": 80.02, "weight": 0.5, "values": {"electron_barrier_eV": 0.275, "hole_barrier_eV": 1.779, "work_function_of_slab_underside_eV": 4.425, "vacuum_level_change_on_adding_sheet_eV": 0.679, "rigid_work_of_separation_J_per_m2": 0.429, "spacing_between_outer_planes_A": 3.028}, "largest_force_eV_per_A": 0.025, "structure_from_learned_potential": {"cell_A": [[-1.817, 9.439, 0.0], [-7.266, -6.293, 0.0], [0.0, 0.0, 29.296]], "symbols": ["Hf", "S", "S", "Hf", "S", "S", "Hf", "S", "S", "Hf", "S", "S", "Hf", "S", "S", "Hf", "S", "S", "Hf", "S", "S", "Zn", "Zn", "Zn", "Zn", "Zn", "Zn", "Zn", "Zn", "Zn", "Zn", "Zn", "Zn", "Zn", "Zn", "Zn", "Zn", "Zn", "Zn", "Zn", "Zn", "Zn", "Zn", "Zn", "Zn", "Zn", "Zn", "Zn", "Zn", "Zn", "Zn", "Zn", "Zn", "Zn", "Zn", "Zn", "Zn", "Zn", "Zn", "Zn", "Zn", "Zn", "Zn", "Zn", "Zn", "Zn", "Zn", "Zn", "Zn", "Zn", "Zn", "Zn", "Zn", "Zn", "Zn", "Zn", "Zn", "Zn", "Zn", "Zn", "Zn", "Zn", "Zn", "Zn", "Zn", "Zn"], "positions_A": [[-9.34, 0.236, 20.897], [-9.34, 2.345, 22.288], [-7.538, 1.261, 19.398], [-11.159, 3.388, 20.85], [-11.158, 5.479, 22.282], [-9.346, 4.429, 19.389], [-7.527, 3.38, 20.837], [-7.525, 5.471, 22.277], [-5.701, 4.428, 19.392], [-9.336, 6.522, 20.856], [-9.334, 8.615, 22.294], [-7.528, 7.573, 19.395], [-3.906, 3.375, 20.866], [-3.902, 5.475, 22.296], [-2.084, 4.441, 19.405], [-5.712, 6.524, 20.853], [-5.704, 8.621, 22.279], [-3.875, 7.566, 19.398], [-7.522, 9.666, 20.855], [-7.538, 11.767, 22.281], [-5.711, 10.724, 19.397], [-0.01, -0.013, 16.318], [-1.12, 2.436, 16.301], [-2.656, 0.236, 16.29], [-4.192, -1.94, 16.29], [-5.732, -4.114, 16.274], [-2.233, 4.834, 16.734], [-3.765, 2.674, 16.312], [-5.321, 0.492, 16.294], [-6.867, -1.676, 16.35], [-3.369, 7.267, 16.662], [-4.872, 5.09, 16.383], [-6.436, 2.908, 16.28], [-7.973, 0.74, 16.592], [-1.397, -0.645, 13.95], [-2.515, 1.775, 13.95], [-4.052, -0.403, 13.95], [-5.59, -2.582, 13.95], [-7.127, -4.76, 13.95], [-3.633, 4.195, 13.95], [-5.17, 2.017, 13.95], [-6.708, -0.161, 13.95], [-0.978, 3.953, 13.95], [-4.751, 6.616, 13.95], [-6.288, 4.437, 13.95], [-7.825, 2.259, 13.95], [-2.096, 6.374, 13.95], [0.0, 0.0, 11.65], [-1.118, 2.42, 11.65], [-2.655, 0.242, 11.65], [-4.192, -1.936, 11.65], [-5.729, -4.115, 11.65], [-2.236, 4.841, 11.65], [-3.773, 2.662, 11.65], [-5.31, 0.484, 11.65], [-6.847, -1.694, 11.65], [-3.354, 7.261, 11.65], [-4.891, 5.083, 11.65], [-6.428, 2.904, 11.65], [-7.965, 0.726, 11.65], [-1.397, -0.645, 9.364], [-2.515, 1.775, 9.364], [-4.052, -0.403, 9.364], [-5.59, -2.582, 9.364], [-7.127, -4.76, 9.364], [-3.633, 4.195, 9.364], [-5.17, 2.017, 9.364], [-6.708, -0.161, 9.364], [-0.978, 3.953, 9.364], [-4.751, 6.616, 9.364], [-6.288, 4.437, 9.364], [-7.825, 2.259, 9.364], [-2.096, 6.374, 9.364], [0.0, 0.0, 7.0], [-1.118, 2.42, 7.0], [-2.655, 0.242, 7.0], [-4.192, -1.936, 7.0], [-5.729, -4.115, 7.0], [-2.236, 4.841, 7.0], [-3.773, 2.662, 7.0], [-5.31, 0.484, 7.0], [-6.847, -1.694, 7.0], [-3.354, 7.261, 7.0], [-4.891, 5.083, 7.0], [-6.428, 2.904, 7.0], [-7.965, 0.726, 7.0]]}, "structure_after_dft": {"cell_A": [[-1.817, 9.439, 0.0], [-7.266, -6.293, 0.0], [0.0, 0.0, 29.296]], "symbols": ["Hf", "S", "S", "Hf", "S", "S", "Hf", "S", "S", "Hf", "S", "S", "Hf", "S", "S", "Hf", "S", "S", "Hf", "S", "S", "Zn", "Zn", "Zn", "Zn", "Zn", "Zn", "Zn", "Zn", "Zn", "Zn", "Zn", "Zn", "Zn", "Zn", "Zn", "Zn", "Zn", "Zn", "Zn", "Zn", "Zn", "Zn", "Zn", "Zn", "Zn", "Zn", "Zn", "Zn", "Zn", "Zn", "Zn", "Zn", "Zn", "Zn", "Zn", "Zn", "Zn", "Zn", "Zn", "Zn", "Zn", "Zn", "Zn", "Zn", "Zn", "Zn", "Zn", "Zn", "Zn", "Zn", "Zn", "Zn", "Zn", "Zn", "Zn", "Zn", "Zn", "Zn", "Zn", "Zn", "Zn", "Zn", "Zn", "Zn", "Zn"], "positions_A": [[-9.34, 0.234, 20.831], [-9.34, 2.34, 22.227], [-7.536, 1.265, 19.336], [-11.158, 3.382, 20.788], [-11.156, 5.477, 22.216], [-9.344, 4.424, 19.326], [-7.525, 3.376, 20.783], [-7.524, 5.472, 22.215], [-5.701, 4.426, 19.328], [-9.336, 6.519, 20.789], [-9.335, 8.611, 22.228], [-7.527, 7.573, 19.328], [-3.899, 3.374, 20.799], [-3.9, 5.471, 22.23], [-2.082, 4.442, 19.332], [-5.709, 6.521, 20.789], [-5.704, 8.618, 22.215], [-3.874, 7.563, 19.333], [-7.524, 9.665, 20.791], [-7.531, 11.766, 22.219], [-5.71, 10.72, 19.333], [-0.006, -0.006, 16.255], [-1.119, 2.423, 16.24], [-2.657, 0.235, 16.228], [-4.195, -1.938, 16.235], [-5.728, -4.116, 16.214], [-2.232, 4.829, 16.594], [-3.766, 2.666, 16.247], [-5.314, 0.488, 16.231], [-6.855, -1.69, 16.276], [-3.364, 7.259, 16.494], [-4.88, 5.082, 16.296], [-6.428, 2.905, 16.228], [-7.972, 0.728, 16.4], [-1.397, -0.645, 13.924], [-2.515, 1.775, 13.924], [-4.052, -0.403, 13.924], [-5.59, -2.582, 13.924], [-7.127, -4.76, 13.924], [-3.633, 4.195, 13.924], [-5.17, 2.017, 13.924], [-6.708, -0.161, 13.924], [-0.978, 3.953, 13.924], [-4.751, 6.616, 13.924], [-6.288, 4.437, 13.924], [-7.825, 2.259, 13.924], [-2.096, 6.374, 13.924], [0.0, 0.0, 11.673], [-1.118, 2.42, 11.673], [-2.655, 0.242, 11.673], [-4.192, -1.936, 11.673], [-5.729, -4.115, 11.673], [-2.236, 4.841, 11.673], [-3.773, 2.662, 11.673], [-5.31, 0.484, 11.673], [-6.847, -1.694, 11.673], [-3.354, 7.261, 11.673], [-4.891, 5.083, 11.673], [-6.428, 2.904, 11.673], [-7.965, 0.726, 11.673], [-1.397, -0.645, 9.438], [-2.515, 1.775, 9.438], [-4.052, -0.403, 9.438], [-5.59, -2.582, 9.438], [-7.127, -4.76, 9.438], [-3.633, 4.195, 9.438], [-5.17, 2.017, 9.438], [-6.708, -0.161, 9.438], [-0.978, 3.953, 9.438], [-4.751, 6.616, 9.438], [-6.288, 4.437, 9.438], [-7.825, 2.259, 9.438], [-2.096, 6.374, 9.438], [0.0, 0.0, 7.12], [-1.118, 2.42, 7.12], [-2.655, 0.242, 7.12], [-4.192, -1.936, 7.12], [-5.729, -4.115, 7.12], [-2.236, 4.841, 7.12], [-3.773, 2.662, 7.12], [-5.31, 0.484, 7.12], [-6.847, -1.694, 7.12], [-3.354, 7.261, 7.12], [-4.891, 5.083, 7.12], [-6.428, 2.904, 7.12], [-7.965, 0.726, 7.12]]}}], "notes_on_the_results": {"notes": ["in the slab's own method the sheet's conduction edge lies at +0.09 eV from the Fermi level, so with 0.1 eV of smearing electrons enter that band and hold the Fermi level there; the electron barrier uses HSE06's edge with its spin–orbit shift, which lies at +0.19 eV from that one"]}, "run_times": ["starting structure from the learned potential PET-MAD, 2 runs (73 to 86 atoms): 30 to 47 s each on 16 vCPUs (AMD EPYC, Intel Xeon).", "r²SCAN+rVV10 relaxation in our DFT code, 2 runs (73 to 86 atoms): 148 to 387 s each on 16 vCPUs (AMD EPYC).", "r²SCAN+rVV10 single point in our DFT code, 2 runs (73 to 86 atoms): 105 to 119 s each on 60 vCPUs (AMD EPYC).", "r²SCAN+rVV10 single points on the whole and its two parts in our DFT code, 2 runs (73 to 86 atoms): 162 to 261 s each on 16 vCPUs (AMD EPYC)."]}